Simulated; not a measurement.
{"film": "NiSi2", "face": "NiSi₂(111)", "precursor": "Ni(EtCp)2", "co_reactants": ["SiH3CH3"], "abbreviations": {"EtCpH": "1-ethylcyclopentadiene, C7H10", "EtCp": "ethylcyclopentadienyl, C7H9"}, "about": "A calculated cycle of thermal atomic layer deposition (ALD), in growth on one face of the film itself, so it says nothing of nucleation on another material. Its values are calculated, and use a measurement only where they say so. The precursor and the process may never have been tried, and volatility wasn't calculated. * marks an adsorbed species, (g) a gas and (s) a solid. Formulas show which atoms are joined, and no multiple bonds.", "caveat": "In rev-vdW-DF2's tests of this slab with Cl, CO and an adatom, a finer k-mesh than the energies' moved an energy of adsorption by up to 0.02 eV (2.5%), a wider cell (where the site was the same) by 0.009 eV (1.1%), and more held layers by 0.01 eV (1.2%), where the percentages are of those energies' mean size.", "series": ["Thermal ALD on NiSi₂(111) with SiH3CH3, in which the metal's precursor changes", "Thermal ALD on NiSi₂(111) from Ni(EtCp)2, in which the co-reactant changes", "Thermal ALD from Ni(EtCp)2 and SiH3CH3, in which the film or its face changes"], "conditions": "Ni(EtCp)2 at 10 Pa for 2 s, then SiH3CH3 at 100 Pa for 10 s, each followed by 5 s in vacuum.", "method": {"slab": "The slab was cut from the crystal at rev-vdW-DF2's lattice (a = 5.437 Å), and is 10.9 Å thick, with its lowest 50% of atoms held and Si outermost. In rev-vdW-DF2 it had the lowest surface energy of 18 endings of 9 low-index faces that aren't polar, each in its smallest cell, at chemical potentials midway between those of the film's equilibria with its two neighbouring solids.", "dft": "Plane-wave PAW DFT in our DFT code. Each adsorbed fragment and each step was calculated alone on a slab about 11 to 14 Å wide. Learned potentials proposed poses and paths, and rev-vdW-DF2 gave the structures and the adsorbates' harmonic vibrations. r²SCAN+rVV10, optB88-vdW and RPBE are single points on those. optB88-vdW is close kin to rev-vdW-DF2, so their agreement shows little. RPBE has no dispersion, and can leave a molecule unbound on those structures, which acts as a false barrier to its landing, so its kinetics means little for bulky precursors.", "network": "The steps were listed by rule: the loss of each ligand, the scissions of small fragments, chosen transfers of H and of ligands, and the ways to volatile products. A step outside that list may be faster. A metal complex or silane that any of our cycles doses is taken only in the pose in which it lands, even where a step makes it on the face. Some have a form that is lower by 0.2 to about 2 eV, so such a step can be far too slow. A larger ligand breaks down only by the one or two routes that a rough search with the learned potential PET-MAD found easiest, and takes H in one order. That choice matters: for one Ru precursor, adding other cycles' carbon fragments cut the growth 7 to 600 times, and the precursor's own deposition thousands of times.", "rates": "Harmonic transition-state theory, on the adsorbates' own modes less a saddle's lowest, with those under 50 cm⁻¹ raised to that, and ideal gases with their full entropy. There's no tunnelling, and equivalent paths count once. Diffusion and a molecule's landing in its adsorbed state are assumed to have no barrier. An atom joins or leaves a solid, with no barrier, as a bare adatom. On a flat face a lone one usually lies well above the solid, so the last ligand may leave more easily at a real step or island. A metal atom can also do so with one of the face's O, as at a kink, and in a further run with one halogen. Either can give etching, which may or may not be real. Where DFT's layers of a compound film's own elements, or of Al or Zn, gather into islands, atoms also pass straight between those and the solids, which can speed etching as well as growth, though a step's values are a lone adatom's. Other atoms first have to leave theirs.", "simulation": "Our own mean-field rate equations, with 15 sites a nm² and nothing fitted to measurements, ran from the clean face for up to 100 cycles. Residues can go on building up for thousands, so even a growth that isn't marked as still changing may later fall, or stop. By-products never return, one with a metal, Si or B but no C or H leaves no faster than its vapour pressure in that functional allows (where it isn't also a reactant, and the calculated solids and 100 Pa of O2 can make it up; RPBE's is often many powers of ten above the others', and can give false etching), and the face keeps its structure. In a cycle, residues stay on top and block the face, and a solid that their chemical potentials favour is only noted. The precursor was also run by itself, on the steps that all its cycles on this face share, and once more with its metal's carbides, nitrides, oxides and phosphides free to grow and one atomic layer of the film within reach. Any carbon of its own can also become graphite, with no barrier, in a third such run, and in no other. In those three its own O, and its N except on a nitride, are crowded as its other fragments are. No other solid has a surface of its own, so the model can miss the growth of an oxide that ends a real window. The cycles ended sooner only where they repeated exactly, or were very slow to integrate. Any others are marked as still changing if their deposit varied by over 5% plus 0.005 atoms a nm² in the last 30, unless they swing. A swing's mean can depend on the time steps. The metal and each calculated compound of the film's two elements can grow, with no barrier to nucleation or to mixing, though a bare metal atom reaches a compound only through its pure solid, and one atomic layer of the earlier film can react in each cycle, or in the whole of a reactant's run by itself. Many windows rest on that depth. Si or B that nothing takes up stays adsorbed, so its dose limits itself by assumption. Bare foreign adatoms that are under 1e-20 a site name no solid, unless the face also holds islands of them, or bare carbon chains.", "crowding": "A fragment's binding weakens as in DFT's layers of it, or of one with the same two or more atoms other than H, and steeply beyond the densest, which a small cell can make too sharp for a large ligand. Any other, and NH3, is raised by the layer's spreading pressure times its van der Waals footprint, and if it's volatile by at most its binding. Any attraction in DFT's layers is left out, unless single atoms gather into islands. A gas with a calculated vapour pressure counts as volatile above 1e-4 Pa, a sharp switch that can itself start or stop the growth. Only this cycle's own layers lend their curves, so another cycle on this face may crowd the same fragment differently. A molecule that may lie on top of the layer takes almost no room, so one that evaporates slowly can pile up past a layer. A metal complex's saddle is raised as its reactants are, and any other by the mean of its two sides. There are no hydrogen bonds between unlike species, so NH3 and H2O are hindered too much. In 5678 of our rev-vdW-DF2 calculations of a fragment or a saddle in a layer of another, made after this rule was chosen, the mean rise was 0.52 eV, and 0.80 eV by this rule, whose mean error was 0.50 eV (77% of the rises' mean size). 40% of those layers were of O, CO, Cl or F, and 75% on pure metals. A full layer can jam, since a step's products need their whole size in it, which can give a false lack of growth. Growth can be very sensitive to those sizes: making one residue 7% smaller cut one cycle's a hundredfold, and giving fragments that differ only in H their own sizes, in place of one, moved some onsets by over 200 K, in several functionals alike. The model also assumes that H crowds only H, that bare metal atoms crowd only each other, that a co-reactant's own O, N, halogen, Si, B, Al or Zn species crowd only each other (but for O beside a halide or oxide precursor), and that all the rest crowd each other. In DFT's layers those groups do crowd each other. The assumption stands in for a real layer's defects and for reactions on top of it, so the groups' amounts can add up to more than a real face holds. One further run has a single group. Where a layer was calculated in two cells, and its lone fragment binds more strongly in the wider one than in the narrower, that gain is left out, as is any smaller repulsion."}, "checks_against_measurements": ["This model missed our pass mark against published processes (70% of each outcome right, and temperatures within 50 K, better than guessing their median and 75% in order). So did an earlier version, whose cases guided its changes. It ran at its own doses, on flat faces, and is fitted to no case, but wasn't built blind to any. Growth counted, self-limited or not, at any temperature that the paper tried, unless one foreign solid stayed favoured. The figures are rev-vdW-DF2's. Its new cases are too few for a pass. Of 6 processes that grew the metal, it grew it in 3, but all of those are just old cases with one more dose. In 6 that grew an oxide or a nitride, it grew no metal, but nothing else either. For 7 precursors, its temperatures of decomposition were a mean 219 K from the published ones (42% of the absolute temperature; +162 K with its sign), or 120 K (23%; +40 K) if their carbon can become graphite, against 85 K for guessing their median. Many of the published ones are only upper bounds, and one is disputed. On the old cases, which are no test of the changes, it grew the metal in 19 of the 24 that did (RPBE in 4, and rev-vdW-DF2 in 2 if every adsorbate crowds every other), and wrongly in 3 of the 11 that didn't. It was off by 78 K (16%; +58 K) in 18 lowest reported temperatures of growth, against 47 K for guessing, and by 267 K (50%; +255 K) in 8 of decomposition, or 126 K (24%; +37 K) with graphite, against 86 K. Temperatures outside 50 to 650 °C count as those ends, and without graphite 9 of the 15 precursors didn't decompose below 650 °C. Most of the processes that grew the metal burn the ligands of Ru, Rh or Ir, and none confirms the model's growth from a chloride, or of a silicide or an aluminide.", "Against the tabulated enthalpies of 26 whole reactions of 12 precursors (halides, carbonyls and RuO₄), for each molecule of precursor, the mean absolute error was 1.57 eV (47% of the mean size) in rev-vdW-DF2, 1.59 (47%) in r²SCAN+rVV10, 1.94 (57%) in optB88-vdW and 1.76 (52%) in RPBE. Every one was too far uphill in every method, so the methods' spread doesn't show this error. VASP repeated three of them in all but RPBE, and was a further 0.05 to 0.36 eV uphill (2% to 13% of the error). In rev-vdW-DF2, 93 differences between them of over 0.3 eV (5.1 on average) were 15% off, and 95% had the right sign. So rev-vdW-DF2 missed our pass mark (0.5 eV and 15%). For 3 that burn two precursors' ligands, the mean absolute error was 5.53 eV (8.9% of the mean size) in rev-vdW-DF2, 4.46 (7.1%) in r²SCAN+rVV10, 5.67 (9.1%) in optB88-vdW and 4.88 (7.8%) in RPBE. So rev-vdW-DF2 missed our pass mark (the same).", "Against 15 barriers of small molecules on Ru, Rh, Ir and NiAl, derived from measurements (three are those of functionals that match molecular beams, one of them RPBE), the mean absolute error was 0.41 eV (46% of the mean size) in rev-vdW-DF2, 0.50 (55%) in r²SCAN+rVV10, 0.35 (39%) in optB88-vdW and 0.16 (18%) in RPBE. On average rev-vdW-DF2 put the 7 from the gas 0.56 eV (77%) too low, the 5 splittings on the surface 0.29 eV (31%) too low and the 3 recombinations 0.28 eV (22%) too high. In rev-vdW-DF2, 29 differences between them of over 0.2 eV (0.87 on average) were 58% off, and 86% had the right sign. So rev-vdW-DF2 missed our pass mark (0.2 eV and 25%, with differences under 50% off and 85% right in sign). RPBE met it. Trends between faces are barely tested. No measured case had a halogen, a precursor or a large ligand, or was on Mo or a silicide.", "Against 9 binding energies of H, O and small molecules on Ru, Rh and Ir, derived from measurements, the mean absolute error was 0.33 eV (29% of the mean size) in rev-vdW-DF2, 0.49 (43%) in r²SCAN+rVV10, 0.33 (29%) in optB88-vdW and 0.29 (25%) in RPBE. In rev-vdW-DF2, all of them were too strong. RPBE's error is mostly that of NH₃ and two alkanes, which it binds too weakly or not at all. In rev-vdW-DF2, 7 differences between them of over 0.2 eV (0.61 on average) were 25% off, and 100% had the right sign. So rev-vdW-DF2 missed our pass mark (0.2 eV and 25%, with differences under 50% off and 85% right in sign). Trends between faces are barely tested. No measured case had a halogen, a precursor or a large ligand, or was on Mo or a compound."], "this_network": {"fragments": 65, "steps": {"with a saddle": 81, "with no saddle on their lowest proposed path": 2, "with an estimated top": 3}, "layers": 11}, "how_steps_are_given": "Each functional's list is the reaction energy and the barrier (electronic, in eV), and log10 of the rate constant per second at 200, 300 and 400 °C. All are for the bare face, and count from reactants that lie apart, so crowding changes them. A rate is the constant times each reactant's coverage, and a landing's is for one site at its dose's pressure. The bonds and the prefactor are rev-vdW-DF2's, and the prefactor goes with the electronic barrier at 300 °C. The lists of fastest steps rank only scissions, chosen transfers and desorption, and not additions or most other reverse steps, which may be faster.", "cycle": {"simulation": "rev-vdW-DF2's at 175 °C", "outcome": "unlimited growth, off the film's composition", "its last cycle's balance for each Ni atom, to two figures, without traces but with side reactions, which an endless supply of gas can make huge": "0.52 SiH3CH3(g) → 0.52 Ni2Si(s) + 0.78 H2(g) + 0.5 CH3(g)", "doubt": "For its gases to leave at 175 °C, the model's crowding has to weaken their binding: CH3's by at least 1.0 eV. On a real face they may stay, or react in another way.", "route": "A closed route for one unit of film, which doesn't run at any useful rate. It's pieced together from the commonest steps in any of that simulation's cycles, with a preference for taking up a co-reactant and for ordinary by-products.", "net": {"reaction": "Ni(EtCp)2(g) + 2 SiH3CH3(g) → NiSi2(s) + 2 cyclo[C(CHCH3)CHCHCHCH](g) + 3 H2(g) + 2 CH4(g)", "electronic energy, and free energy at 200, 300 and 400 °C with each gas at 1 bar, in eV": {"rev-vdW-DF2": [-0.49, -3.03, -3.5, -3.98], "r²SCAN+rVV10": [0.11, -2.43, -2.9, -3.37], "optB88-vdW": [-0.23, -2.77, -3.24, -3.71], "RPBE": [-0.54, -3.09, -3.56, -4.03]}, "agreement": "The functionals agree on the sign at 300 °C, where they differ by up to 0.66 eV, or 20% of its mean size.", "by_other_methods": {"about": "Enthalpy at 298 K, partly from measurement. The gases and the solid's free atoms are in each method, in Gaussians, with rev-vdW-DF2's vibrations. The atoms condense by their elements' measured enthalpies of sublimation (CRC Handbook, 2000), and a compound forms from its elements in rev-vdW-DF2. It has no spin–orbit coupling, whose lowering of a heavy atom would put deposition further downhill. No rate or simulation uses it. Against the tabulated enthalpies of 12 reductions of gaseous halides and oxides by H₂, the mean absolute error was 0.46 eV (20% of the mean size) in ωB97M-V, 0.55 (23%) in ωB97M(2) and 0.35 (15%) in CCSD(T). So ωB97M-V missed our pass mark (0.5 eV and 15%). On the 26 reactions by which the slabs' methods were checked, the mean absolute error was 0.72 eV (21% of the mean size) in ωB97M-V, 0.85 (25%) in ωB97M(2) and 0.32 (9.4%) in CCSD(T). On the 3 that burn ligands, the mean absolute error was 1.68 eV (2.7% of the mean size) in ωB97M-V, 1.68 (2.7%) in ωB97M(2) and 0.32 (2.1%) in CCSD(T) (on the 1 that gave a value). No scored case had Rh or Ir. The double hybrid ωB97M(2) can break down on Ni and Co complexes: it gives 4.0 eV for Ni(CO)4 → Ni + 4 CO, over twice CCSD(T)'s 1.9. No scored case had Co.", "enthalpy_at_25_°C_eV": {"ωB97M-V": -0.14, "ωB97M(2)": 0.68}}}, "doses": [{"dose": "Ni(EtCp)2", "sum": "0.24 NiSi2(s) + Ni(EtCp)2(g) → 0.04 Ni31Si12(s) + 2 cyclo[C(CHCH3)CHCHCHCH](g) + H2(g)", "steps": [{"step": "Ni(EtCp)2(g) → Ni(EtCp)2*", "rev-vdW-DF2": [-1.56, 0.0, 3.7, 3.7, 3.6], "r²SCAN+rVV10": [-1.45, 0.0, 3.7, 3.7, 3.6], "optB88-vdW": [-1.65, 0.0, 3.7, 3.7, 3.6], "RPBE": [-0.11, 0.0, -3.0, -3.0, -2.9]}, {"step": "Ni(EtCp)2* → Ni(cyclo[C(CHCH3)CHCHCHCH])(EtCp)* + H*", "rev-vdW-DF2": [-1.51, 0.62, 8.2, 9.0, 9.7], "r²SCAN+rVV10": [-1.64, 0.68, 7.5, 8.5, 9.2], "optB88-vdW": [-1.59, 0.62, 8.1, 9.0, 9.7], "RPBE": [-0.67, 0.62, 8.2, 9.1, 9.7], "bonds_at_the_saddle": "C–H 1.62 Å", "log10_prefactor": 14.5}, {"step": "Ni(cyclo[C(CHCH3)CHCHCHCH])(EtCp)* → Ni(EtCp)* + cyclo[C(CHCH3)CHCHCHCH]*", "rev-vdW-DF2": [-0.72, 0.05, 12.0, 12.1, 12.2], "r²SCAN+rVV10": [-0.71, 0.05, 12.0, 12.1, 12.2], "optB88-vdW": [-0.6, 0.04, 12.1, 12.2, 12.3], "RPBE": [-0.84, 0.02, 12.4, 12.4, 12.4], "bonds_at_the_saddle": "Ni–C 2.87 Å", "log10_prefactor": 12.5}, {"step": "Ni(EtCp)* → Ni(cyclo[C(CHCH3)CHCHCHCH])* + H*", "rev-vdW-DF2": [-0.09, 0.93, 5.0, 6.5, 7.6], "r²SCAN+rVV10": [-0.2, 0.99, 4.4, 6.0, 7.2], "optB88-vdW": [-0.13, 0.92, 5.1, 6.6, 7.7], "RPBE": [0.06, 0.94, 4.9, 6.4, 7.5], "bonds_at_the_saddle": "C–H 1.63 Å", "log10_prefactor": 14.7}, {"step": "Ni(cyclo[C(CHCH3)CHCHCHCH])* → Ni* + cyclo[C(CHCH3)CHCHCHCH]*", "rev-vdW-DF2": [0.05, 0.06, 11.7, 11.8, 11.9], "r²SCAN+rVV10": [0.06, 0.09, 11.4, 11.6, 11.7], "optB88-vdW": [0.06, 0.07, 11.7, 11.8, 11.9], "RPBE": [0.02, 0.07, 11.6, 11.7, 11.8], "bonds_at_the_saddle": "Ni–C 2.65 Å", "log10_prefactor": 12.4}, {"step": "cyclo[C(CHCH3)CHCHCHCH]* → cyclo[C(CHCH3)CHCHCHCH](g)", "times": "2", "rev-vdW-DF2": [2.21, 2.21, -4.0, 0.0, 2.8], "r²SCAN+rVV10": [2.45, 2.45, -6.5, -2.1, 1.0], "optB88-vdW": [2.22, 2.22, -4.1, -0.1, 2.7], "RPBE": [0.88, 0.88, 10.2, 11.7, 12.7], "log10_prefactor": 19.4}, {"step": "2 H* → H2*", "rev-vdW-DF2": [0.52, 1.32, 0.0, 2.3, 3.9], "r²SCAN+rVV10": [0.79, 1.58, -2.8, 0.0, 1.9], "optB88-vdW": [0.54, 1.36, -0.5, 1.9, 3.5], "RPBE": [0.45, 1.36, -0.5, 1.9, 3.5], "bonds_at_the_saddle": "H–H 1.08 Å", "log10_prefactor": 13.9}, {"step": "H2* → H2(g)", "rev-vdW-DF2": [0.05, 0.05, 11.3, 11.2, 11.1], "r²SCAN+rVV10": [0.04, 0.04, 11.4, 11.3, 11.2], "optB88-vdW": [0.06, 0.06, 11.1, 11.1, 11.0], "RPBE": [-0.02, 0.0, 12.0, 11.8, 11.6], "log10_prefactor": 11.6}, {"step": "Ni* → Ni(s)", "reaction_energy_eV": {"rev-vdW-DF2": 0.28, "r²SCAN+rVV10": 0.28, "optB88-vdW": 0.23, "RPBE": 0.4}}, {"step": "0.62 NiSi2(s) → 0.02 Ni31Si12(s) + Si*", "times": "0.3871", "reaction_energy_eV": {"rev-vdW-DF2": 0.3, "r²SCAN+rVV10": 0.46, "optB88-vdW": 0.2, "RPBE": 0.21}}, {"step": "Ni(s) + Si* → NiSi(s)", "reaction_energy_eV": {"rev-vdW-DF2": -1.08, "r²SCAN+rVV10": -1.17, "optB88-vdW": -0.95, "RPBE": -0.95}}, {"step": "31/19 NiSi(s) → 1/19 Ni31Si12(s) + Si*", "times": "0.6129", "reaction_energy_eV": {"rev-vdW-DF2": 0.63, "r²SCAN+rVV10": 0.71, "optB88-vdW": 0.53, "RPBE": 0.49}}]}, {"dose": "SiH3CH3", "sum": "0.04 Ni31Si12(s) + 2 SiH3CH3(g) → 1.24 NiSi2(s) + 2 H2(g) + 2 CH4(g)", "steps": [{"step": "SiH3CH3(g) → SiH3CH3*", "times": "2", "rev-vdW-DF2": [-0.28, 0.0, 5.1, 5.0, 5.0], "r²SCAN+rVV10": [-0.28, 0.0, 5.1, 5.0, 5.0], "optB88-vdW": [-0.35, 0.0, 5.1, 5.0, 5.0], "RPBE": [0.14, 0.14, 1.3, 1.8, 2.2]}, {"step": "SiH3CH3* → SiH2CH3* + H*", "times": "2", "rev-vdW-DF2": [-0.75, 0.73, 4.8, 6.0, 6.9], "r²SCAN+rVV10": [-0.98, 0.67, 5.4, 6.5, 7.3], "optB88-vdW": [-0.73, 0.81, 3.9, 5.3, 6.3], "RPBE": [-0.61, 0.88, 3.2, 4.7, 5.8], "bonds_at_the_saddle": "Si–H 1.76 Å", "log10_prefactor": 12.5}, {"step": "SiH2CH3* → SiHCH3* + H*", "times": "2", "rev-vdW-DF2": [0.07, 0.76, 4.4, 5.8, 6.7], "r²SCAN+rVV10": [-0.02, 0.85, 3.5, 5.0, 6.1], "optB88-vdW": [0.15, 0.86, 3.4, 4.9, 6.0], "RPBE": [0.12, 0.85, 3.5, 5.0, 6.1], "bonds_at_the_saddle": "Si–H 1.58 Å", "log10_prefactor": 12.5}, {"step": "SiHCH3* → SiCH3* + H*", "times": "2", "rev-vdW-DF2": [-0.04, 0.41, 9.1, 9.8, 10.2], "r²SCAN+rVV10": [-0.09, 0.44, 8.8, 9.5, 10.0], "optB88-vdW": [-0.06, 0.43, 8.9, 9.6, 10.1], "RPBE": [-0.14, 0.37, 9.6, 10.2, 10.6], "bonds_at_the_saddle": "Si–H 2.05 Å", "log10_prefactor": 13.4}, {"step": "SiCH3* → CH3* + Si*", "times": "2", "rev-vdW-DF2": [-0.48, 0.99, 2.5, 4.3, 5.5], "r²SCAN+rVV10": [-0.48, 1.12, 1.2, 3.2, 4.6], "optB88-vdW": [-0.52, 1.01, 2.3, 4.1, 5.4], "RPBE": [-0.39, 1.1, 1.3, 3.3, 4.7], "bonds_at_the_saddle": "C–Si 2.22 Å", "log10_prefactor": 13.0}, {"step": "0.1154 Ni31Si12(s) + Si* → 1.192 Ni3Si2(s)", "times": "0.3467", "reaction_energy_eV": {"rev-vdW-DF2": -0.75, "r²SCAN+rVV10": -0.91, "optB88-vdW": -0.59, "RPBE": -0.64}}, {"step": "1/4 Ni3Si2(s) + Si* → 3/4 NiSi2(s)", "times": "1.653", "reaction_energy_eV": {"rev-vdW-DF2": -0.2, "r²SCAN+rVV10": -0.36, "optB88-vdW": -0.12, "RPBE": -0.12}}, {"step": "CH3* + H* → CH4*", "times": "2", "rev-vdW-DF2": [0.41, 2.03, -7.6, -3.8, -1.2], "r²SCAN+rVV10": [0.65, 2.24, -9.7, -5.6, -2.8], "optB88-vdW": [0.42, 2.13, -8.6, -4.7, -2.0], "RPBE": [0.19, 2.05, -7.8, -4.0, -1.4], "bonds_at_the_saddle": "C–H 1.42 Å", "log10_prefactor": 14.0}, {"step": "CH4* → CH4(g)", "times": "2", "rev-vdW-DF2": [0.12, 0.12, 11.3, 11.3, 11.3], "r²SCAN+rVV10": [0.12, 0.12, 11.3, 11.3, 11.3], "optB88-vdW": [0.16, 0.16, 10.9, 11.0, 11.0], "RPBE": [-0.05, 0.0, 13.0, 12.9, 12.6], "log10_prefactor": 12.4}, {"step": "2 H* → H2*", "times": "2", "values": "as above"}, {"step": "H2* → H2(g)", "times": "2", "values": "as above"}]}]}, "competing_reactions": {"fastest_steps_of_each_reactant_and_ligand": {"Ni(EtCp)2*": [{"step": "Ni(EtCp)2* → Ni(cyclo[C(CHCH3)CHCHCHCH])(EtCp)* + H*", "values": "as above"}, {"step": "Ni(EtCp)2* → Ni(EtCp)2(g)", "rev-vdW-DF2": [1.56, 1.56, 4.3, 7.1, 8.9], "r²SCAN+rVV10": [1.45, 1.45, 5.4, 8.0, 9.7], "optB88-vdW": [1.65, 1.65, 3.4, 6.2, 8.2], "RPBE": [0.11, 0.11, 13.0, 13.1, 13.1], "log10_prefactor": 20.7}, {"step": "Ni(EtCp)2* → Ni(EtCp)* + (EtCp)*", "note": "Its top isn't a converged saddle, but is held where a learned potential's was.", "rev-vdW-DF2": [-1.87, 0.8, 5.4, 6.8, 7.8], "r²SCAN+rVV10": [-1.85, 0.81, 5.2, 6.7, 7.7], "optB88-vdW": [-1.85, 0.73, 6.1, 7.3, 8.3], "RPBE": [-1.41, 0.77, 5.6, 7.0, 7.9], "log10_prefactor": 13.8}], "SiH3CH3*": [{"step": "SiH3CH3* → SiH3CH3(g)", "rev-vdW-DF2": [0.28, 0.28, 12.3, 12.6, 12.8], "r²SCAN+rVV10": [0.28, 0.28, 12.3, 12.6, 12.8], "optB88-vdW": [0.35, 0.35, 11.6, 12.0, 12.3], "RPBE": [-0.14, 0.0, 13.0, 13.1, 13.1], "log10_prefactor": 15.1}, {"step": "SiH3CH3* → SiH2CH3* + H*", "values": "as above"}, {"step": "SiH3CH3* → SiH3* + CH3*", "rev-vdW-DF2": [-0.86, 1.59, -5.0, -2.1, 0.0], "r²SCAN+rVV10": [-1.09, 1.58, -4.8, -2.0, 0.0], "optB88-vdW": [-0.84, 1.68, -5.9, -2.8, -0.7], "RPBE": [-0.67, 1.82, -7.4, -4.1, -1.8], "bonds_at_the_saddle": "C–Si 2.27 Å", "log10_prefactor": 11.9}], "(EtCp)*": [{"step": "(EtCp)* → cyclo[C(CHCH3)CHCHCHCH]* + H*", "rev-vdW-DF2": [-0.36, 0.75, 5.7, 6.8, 7.6], "r²SCAN+rVV10": [-0.5, 0.72, 5.9, 7.0, 7.8], "optB88-vdW": [-0.33, 0.8, 5.1, 6.3, 7.2], "RPBE": [-0.09, 0.98, 3.2, 4.7, 5.9], "bonds_at_the_saddle": "C–H 1.56 Å", "log10_prefactor": 13.3}]}, "the_precursor_alone": {"about": "One dose and purge of the precursor on the clean face at 400 °C, in rev-vdW-DF2's simulation.", "gases_given_off_less_taken_up_per_nm2": {"cyclo[C(CHCH3)CHCHCHCH](g)": 1600, "Ni(EtCp)2(g)": -820, "H2(g)": 770, "EtCpH(g)": 52, "cyclo[C(CH2CH3)CH2CH2CH2CH](g)": 0.013}, "left_on_each_nm2": {"Ni*": 16, "cyclo[C(CHCH)CCCHCH]*": 0.065}, "one_of_its_routes": "Ni(EtCp)2(g) → Ni(s) + 2 cyclo[C(CHCH3)CHCHCHCH](g) + H2(g)", "steps": [{"step": "Ni(EtCp)2(g) → Ni(EtCp)2*", "values": "as above"}, {"step": "Ni(EtCp)2* → Ni(cyclo[C(CHCH3)CHCHCHCH])(EtCp)* + H*", "values": "as above"}, {"step": "Ni(cyclo[C(CHCH3)CHCHCHCH])(EtCp)* → Ni(EtCp)* + cyclo[C(CHCH3)CHCHCHCH]*", "values": "as above"}, {"step": "Ni(EtCp)* → Ni(cyclo[C(CHCH3)CHCHCHCH])* + H*", "values": "as above"}, {"step": "Ni(cyclo[C(CHCH3)CHCHCHCH])* → Ni* + cyclo[C(CHCH3)CHCHCHCH]*", "values": "as above"}, {"step": "cyclo[C(CHCH3)CHCHCHCH]* → cyclo[C(CHCH3)CHCHCHCH](g)", "times": "2", "values": "as above"}, {"step": "2 H* → H2*", "values": "as above"}, {"step": "H2* → H2(g)", "values": "as above"}, {"step": "Ni* → Ni(s)", "values": "as above"}]}, "by_thermodynamics": {"about": "Each reactant's most favourable overall reaction by itself or with the film, whatever its rate, among the calculated solids and this network's gases, by rev-vdW-DF2's free energy at 300 °C.", "Ni(EtCp)2": {"reaction": "15 NiSi2(s) + Ni(EtCp)2(g) → 16 NiSi(s) + 14 SiC(s) + 9 H2(g)", "electronic energy, and free energy at 200, 300 and 400 °C with each gas at 1 bar, in eV": {"rev-vdW-DF2": [-9.61, -14.82, -15.48, -16.17], "r²SCAN+rVV10": [-8.69, -13.9, -14.57, -15.25], "optB88-vdW": [-11.06, -16.27, -16.93, -17.62], "RPBE": [-4.65, -9.86, -10.52, -11.21]}, "agreement": "The functionals agree on the sign at 300 °C, where they differ by up to 6.41 eV, or 45% of its mean size."}, "SiH3CH3": {"reaction": "SiH3CH3(g) → SiC(s) + 3 H2(g)", "electronic energy, and free energy at 200, 300 and 400 °C with each gas at 1 bar, in eV": {"rev-vdW-DF2": [-0.01, -1.2, -1.38, -1.57], "r²SCAN+rVV10": [0.08, -1.11, -1.29, -1.48], "optB88-vdW": [0.03, -1.17, -1.35, -1.53], "RPBE": [0.6, -0.59, -0.77, -0.96]}, "agreement": "The functionals agree on the sign at 300 °C, where they differ by up to 0.61 eV, or 51% of its mean size."}}, "decomposition_in_the_gas": {"method": "Single points in Gaussian bases in our DFT code, on PBE0-D3(BJ) structures, for the single steps that a search with the learned potential OrbMol-v2 found likeliest. Saddles have transition-state theory's rates, and bonds that break without one a ceiling, from rejoining at every collision. The rates are for 10 Pa of the vapour in 100 Pa of N2, and are forward ones alone, so less is lost where the products rejoin. Surfaces, chains and routes of several steps aren't counted, and can be far faster. Against 5 measured rates of silanes' and aluminium alkyls' eliminations at high pressure, the rates were off by a mean factor of 18.1 in ωB97M-V, 19.8 in PBE0-D3(BJ) and 86.0 in r²SCAN-D4. As free-energy barriers, in ωB97M-V, 8 differences between them of over 0.2 eV (0.68 on average) were 29% off, and 100% had the right sign. So ωB97M-V missed our pass mark (tenfold, with differences under 50% off and 85% right in sign). No transition metal's rate was checked, nor the slowing at low pressure. These rates aren't in the simulation.", "Ni(EtCp)2": {"fastest_at_400_°C": "Ni(EtCp)2 → NiH(EtCp) + cyclo[C(CHCH3)CHCHCHCH]", "log10 of a ceiling on the calculated channels' forward rate per second at 200, 300 and 400 °C": {"ωB97M-V": [-12.8, -8.1, -4.6], "PBE0-D3(BJ)": [-11.4, -7.0, -3.7], "r²SCAN-D4": [-8.5, -4.0, -0.8], "ωB97M(2)": [-11.2, -6.0, -2.4]}}, "SiH3CH3": {"fastest_at_400_°C": "SiH3CH3 → SiHCH3 + H2", "doubts": ["This molecule is one of the check's. At 915 °C and high pressure, ωB97M-V's rate for single molecules is 1.8 times too slow."], "log10 of the calculated channels' forward rate per second at 200, 300 and 400 °C": {"ωB97M-V": [-14.1, -9.2, -5.7], "PBE0-D3(BJ)": [-12.9, -8.2, -4.9], "r²SCAN-D4": [-12.6, -7.9, -4.7], "ωB97M(2)": [-15.1, -10.0, -6.4], "CCSD(T)": [-14.6, -9.5, -6.0]}}}}, "simulated_growth": {"about": "Simulated every 25 °C. Growth is the metal's atoms a nm² in the last cycle, and counts from 0.15. It's unlimited, as in chemical vapour deposition, if it's over 30 or if a dose of the precursor by itself still deposits over a quarter as much after 200 to 1,900 s of it, on the shared steps, which lack any traps or routes that this cycle's add. That deposit may then still be changing, by tenfold or more. What one reactant deposits otherwise is named at about that share, and etching is a net loss of the metal. Such rates assume an endless supply of gas. Self-limited growth needn't be saturated, since the cycle may clear the residues that stop a reactant by itself. A window is where growth is self-limited, the metal's share of the deposit is within 9 at.% of the film's, the precursor doesn't go on depositing with its residues, and no foreign solid is named. One is named only if it's favoured at the end of every dose (in unlimited growth, of the precursor's), among the elements and the incomplete set of compounds, nearly all binary, that were calculated. The face also has to hold over one atom a nm² of each of its foreign elements, even if only in whole ligands, so a solid may be favoured within a window too. Of several, the one that gains most for each of its atoms is named, though another may be more stable. Where the cycles swing, and no solid passes that test in all of them, one that passes it in over half of them is named. Wherever growth passed those tests as self-limited, up to five cycles were also run with the precursor's dose 100 times as long, and likewise with that of any co-reactant with Al or Zn. The precursor's part of a deposit is its metal, and that co-reactant's is all the rest. Unless that part was then under 4.5 atoms a nm², or under 7.5 times the usual growth, whole runs followed with the dose 10 and 100 times as long, and one that swings gives its mean. A rise from one length to the next is steep if each usual dose's length adds over 0.15 atoms a nm², and over a quarter of the usual growth. Growth doesn't count as self-limited where that part passes 45 atoms a nm² (80 for the precursor on a metal, with a co-reactant of Si or B, or with one of Al or Zn where the precursor alone deposits under 0.15) with or after a steep rise, even if it then levels off. Where the hundredfold dose gave under 45, but over 13.5 and over 22.5 times the usual growth, a dose 1,000 times as long was run too, which counts only if its own rise is steep. All those runs start from the clean face, which a longer dose can poison sooner, so a rise can be missed. The amounts are given up to 400 °C, and not for the further runs. All four functionals put every checked deposition from a halide, a carbonyl or RuO4 too far uphill, by about half of its enthalpy's mean size, so a lack of growth, or etching, may be false even where they agree.", "doubt": "Any metal from the precursor by itself grows at this compound face's rates, though it would soon cover the face, so such growth may be false. The precursor's carbon has no sink in the model's main runs, so any that stays shuts the face, and limits the growth by assumption. A lack of deposition by the precursor alone, or a window's upper end, is therefore no sign that it's stable. In the other limit, if its carbon can also become graphite with no barrier, which may be too easy, the precursor alone first goes on depositing at 150 °C in rev-vdW-DF2. Only bare C atoms and chains become graphite, so any other fragments can jam the face, and delay that by over 100 K. Growth counts as self-limited at 500 to 525 °C in r²SCAN+rVV10, though it's unlimited at a lower temperature. Only thresholds tell the two apart, so it may still rise in step with the dose. At 100 °C in optB88-vdW, where no growth is given, Ni starts to deposit within 200 more cycles, though perhaps not as the pure film. A functional was run so long at one temperature at most, so growth may start late at others too. At 325 °C in r²SCAN+rVV10 the cycles don't settle, but swing, and their mean is given. Such swings need the model's uniform layer, and may not be real. Near or below the simulated amounts of Ni* and CH3*, DFT's layers rebuild the face or react, so their saturation is unsure, and a real face may go on reacting.", "rev-vdW-DF2": {"outcomes": {"50 to 150 °C": "no growth of NiSi2", "175 °C": "unlimited growth, off the film's composition", "200 to 275 °C": "no growth of NiSi2, with solid C favoured", "300 to 325 °C": "unlimited growth, with solid C favoured", "350 to 550 °C": "unlimited growth, off the film's composition, with solid C favoured", "575 to 650 °C": "unlimited growth, off the film's composition, with solid C favoured; a dose converts or removes nearly all of the main solid within reach, so the amounts may depend on that assumed depth"}, "°C": [100, 150, 200, 250, 300, 350, 400], "Ni in a cycle": [0.065, 0, 0, 0, 0.2, 7.4, 440], "Si in a cycle": [0.0051, 0, 0, 0, 0.4, 7.6, 18], "Ni from the precursor alone, with no sink for its carbon": [0.02, 0.21, 2.0, 13, 68, 270, 760], "Ni from the precursor alone, if its residues can form solids, and its carbon graphite, with no barrier": [0.02, 0.21, 2.0, 13, 68, 270, 750], "still_changing_in_the_last_cycle": "150 and 275 °C", "earlier_cycles_that_did_grow_where_the_last_doesn't,_if_ten_or_more": {"125 °C": 42, "150 °C": 84, "200 °C": 41, "225 °C": 20, "250 °C": 12, "275 °C": 11}, "C left in broken ligands by its first dose": [18, 17, 15, 14, 7.8, 2.4, 0.48], "at_150_°C_where_the_cycles_give_no_growth": {"left_on_each_nm2": {"Ni*": 16, "CH3*": 7.8, "H*": 1.4, "SiCH3*": 0.83}, "most_limiting_step": "The face is still slowly filling with C, of which the doses remove less than they bring."}}, "r²SCAN+rVV10": {"outcomes": {"50 to 250 °C": "no growth of NiSi2", "275 to 300 °C": "no growth of NiSi2, with solid SiC favoured", "325 to 350 °C": "unlimited growth, with solid SiC favoured", "375 to 400 °C": "unlimited growth, with solid C favoured", "425 to 475 °C": "unlimited growth, off the film's composition, with solid C favoured; a dose converts or removes nearly all of the main solid within reach, so the amounts may depend on that assumed depth", "500 °C": "self-limited growth, with solid SiC favoured", "525 °C": "self-limited growth, with solid C favoured", "550 to 575 °C": "unlimited growth, with solid C favoured", "600 to 650 °C": "unlimited growth, with solid SiC favoured"}, "°C": [100, 150, 200, 250, 300, 350, 400], "Ni in a cycle": [0, 0.029, 0, 0, 0.068, 0.68, 14], "Si in a cycle": [0, 0.045, 0, 0, 0.14, 1.4, 29], "Ni from the precursor alone, with no sink for its carbon": [0, 0.0096, 0.02, 0.14, 1.1, 6.1, 22], "Ni from the precursor alone, if its residues can form solids, and its carbon graphite, with no barrier": [0, 0.0096, 0.02, 0.14, 1.1, 6.1, 22], "still_changing_in_the_last_cycle": "150, 275 and 475 to 575 °C", "earlier_cycles_that_did_grow_where_the_last_doesn't,_if_ten_or_more": {"175 °C": 12}, "where_the_layer_swings_from_cycle_to_cycle_so_that_the_last_ones'_mean_is_given": "325 °C", "C left in broken ligands by its first dose": [18, 18, 18, 15, 11, 5.6, 5.2], "at_300_°C_where_the_cycles_give_no_growth": {"left_on_each_nm2": {"Si*": 15, "CH3*": 7.8, "H*": 0.34, "SiCH3*": 0.32}, "most_limiting_step": "CH3* → CH3(g), in the dose and purge of SiH3CH3. Its barrier on the bare face is 2.71 eV. Made ten times faster both ways, it raises the growth a few cycles later from 0.068 to 0.32, the most of 11 tried that pile up no residue. Over the last 20 of 200 more cycles the mean growth is 0.3 with that haste, and 0.068 without."}}, "optB88-vdW": {"outcomes": {"50 to 100 °C": "no growth of NiSi2", "125 to 150 °C": "unlimited growth, off the film's composition", "175 °C": "no growth of NiSi2", "200 to 300 °C": "no growth of NiSi2, with solid C favoured", "325 to 450 °C": "unlimited growth, off the film's composition, with solid C favoured", "475 to 500 °C": "unlimited growth, off the film's composition", "525 to 650 °C": "unlimited growth, off the film's composition, with solid C favoured"}, "°C": [100, 150, 200, 250, 300, 350, 400], "Ni in a cycle": [0.025, 0.69, 0, 0, 0.14, 15, 940], "Si in a cycle": [0, 0.037, 0, 0.065, 0.28, 7.0, 14], "Ni from the precursor alone, with no sink for its carbon": [0.098, 0.92, 7.1, 44, 200, 740, 2000], "Ni from the precursor alone, if its residues can form solids, and its carbon graphite, with no barrier": [0.098, 0.92, 7.1, 44, 200, 740, 2000], "still_changing_in_the_last_cycle": "75 to 100, 150 to 200 and 275 °C", "earlier_cycles_that_did_grow_where_the_last_doesn't,_if_ten_or_more": {"100 °C": 50, "175 °C": 63, "200 °C": 57, "225 °C": 26, "250 °C": 15, "275 °C": 19, "300 °C": 15}, "C left in broken ligands by its first dose": [24, 17, 13, 13, 7.0, 1.6, 0.19], "at_100_°C_where_the_cycles_give_no_growth": {"left_on_each_nm2": {"Ni*": 8.3, "H*": 7.6, "cyclo[C(CHCH3)CHCHCHCH]*": 3.3, "SiH2CH3*": 0.43}, "Ni in a cycle, as the mean of the last 20 of 200 more": 0.15, "most_limiting_step": "cyclo[C(CHCH3)CHCHCHCH]* → cyclo[C(CHCH3)CHCHCHCH](g), in the dose and purge of Ni(EtCp)2. Its barrier on the bare face is 2.22 eV. Made ten times faster both ways, it raises the growth a few cycles later from 0.027 to 0.099, the most of 7 tried that pile up no residue. Over the last 20 of 200 more cycles the mean growth is 0.3 with that haste, and 0.15 without."}}, "RPBE": {"outcomes": {"50 to 650 °C": "no growth of NiSi2"}, "°C": [100, 150, 200, 250, 300, 350, 400], "Ni in a cycle": [0, 0, 0, 0, 0, 0, 0], "Si in a cycle": [0, 0, 0, 0, 0, 0, 0], "Ni from the precursor alone, with no sink for its carbon": [0, 0, 0, 0, 0, 0, 0], "Ni from the precursor alone, if its residues can form solids, and its carbon graphite, with no barrier": [0, 0, 0, 0, 0, 0, 0], "still_changing_in_the_last_cycle": "600 to 625 °C", "C left in broken ligands by its first dose": [0, 0, 0, 0, 0, 0, 0], "at_400_°C_where_the_cycles_give_no_growth": {"left_on_each_nm2": {"Si*": 1.5}, "most_limiting_step": "Ni(EtCp)2* → Ni(cyclo[C(CHCH3)CHCHCHCH])(EtCp)* + H*, in the dose and purge of Ni(EtCp)2. Its barrier on the bare face is 0.62 eV. Made ten times faster both ways, it raises the growth a few cycles later from 1.2e-05 to 0.00012, the most of 12 tried that pile up no residue. Over the last 20 of 200 more cycles the mean growth is 0.00012 with that haste, and 1.2e-05 without."}}, "rev-vdW-DF2, if every adsorbate crowds every other": {"50 to 425 °C": "no growth of NiSi2", "450 to 500 °C": "self-limited growth, off the film's composition", "525 to 550 °C": "self-limited growth, off the film's composition; a dose converts or removes nearly all of the main solid within reach, so the amounts may depend on that assumed depth", "575 to 600 °C": "self-limited growth, off the film's composition, with solid C favoured; a dose converts or removes nearly all of the main solid within reach, so the amounts may depend on that assumed depth", "625 °C": "unlimited growth, off the film's composition, with solid C favoured; a dose converts or removes nearly all of the main solid within reach, so the amounts may depend on that assumed depth", "650 °C": "unlimited growth, with solid C favoured; a dose converts or removes nearly all of the main solid within reach, so the amounts may depend on that assumed depth"}}, "one_simulated_cycle": {"about": "Cycle 100 of rev-vdW-DF2's simulation at 175 °C, on each nm². Only the largest amounts are given.", "doses": [{"dose": "Ni(EtCp)2", "gases_given_off_less_taken_up": {"H2(g)": 0.037, "CH3(g)": 0.026}, "left_after_its_purge": {"CH3*": 7.8, "Ni*": 7.5, "SiCH3*": 2.2, "H*": 0.64}, "change_in_solids": {"Ni2Si(s)": 0.021}}, {"dose": "SiH3CH3", "gases_given_off_less_taken_up": {"H2(g)": 0.09, "SiH3CH3(g)": -0.085, "CH3(g)": 0.056}, "left_after_its_purge": {"CH3*": 7.8, "Ni*": 7.4, "SiCH3*": 2.2, "H*": 0.71}, "change_in_solids": {"Ni2Si(s)": 0.064}}], "atoms_still_piling_up_in_each_cycle": {"H": 0.0067}}, "simulated_window_up_to_400_°C": {"rev-vdW-DF2": "none", "r²SCAN+rVV10": "none", "optB88-vdW": "none", "RPBE": "none", "agreement": "No functional has one.", "rev-vdW-DF2, if every adsorbate crowds every other": "none"}}